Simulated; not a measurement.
{"formula": "BaGeF6", "space_group": "R-3m", "property": "dielectric response", "method": {"name": "r²SCAN perturbation theory, at 0 K", "program": "dft", "known_error": "In our tests against measurements, in r²SCAN, electronic permittivities of main-group and closed-shell compounds were typically 4% too high (65 crystals)."}, "notes": ["The indices and the reflectance, at normal incidence, hold well below the gap and above the vibrations, and the polarisability is by Clausius and Mossotti's relation. A single permittivity is a mean over directions, and the single index and the reflectance follow from the mean electronic permittivity. The principal indices are listed lowest first, and the birefringence is their spread.", "Tensors have x along a and y in the plane of a and b, and a Born tensor is that of the atom at its site's listed position, with a row for each direction of the field.", "The listed frequencies are harmonic, at Γ and transverse, with each degenerate set given once, and a negative one is imaginary. Stability away from Γ wasn't calculated.", "The remaining notes are on the crystal's structure and ground state.", "The gap of a halide in r²SCAN is typically 25 to 35% too narrow, by our tests."], "caution": "Some of these results are doubtful; see the notes after them.", "structure": {"cell": {"a": 7.341, "c": 7.108}, "sites": [["Ba", "3a", 0, 0, 0], ["Ge", "3b", 0, 0, 0.5], ["F", "18h", 0.1137, 0.8863, 0.6515]], "relaxed_in": "r²SCAN", "starting_structure": "a measured one from the Crystallography Open Database"}, "values": {"static_permittivity": null, "electronic_permittivity": 2.25, "ionic_permittivity": null, "refractive_index": 1.5, "principal_refractive_indices": [1.491, 1.491, 1.517], "birefringence": 0.026, "reflectance_below_the_gap": 0.04, "electronic_polarisability_Å3_per_formula_unit": 7.76, "static_permittivity_tensor": null, "electronic_permittivity_tensor": [[2.22, 0, 0], [0, 2.22, 0], [0, 0, 2.3]], "born_charges_e": [{"site": "Ba", "mean": 2.72, "tensor": [[2.71, 0, 0], [0, 2.71, 0], [0, 0, 2.73]]}, {"site": "Ge", "mean": 3.64, "tensor": [[3.52, 0, 0], [0, 3.52, 0], [0, 0, 3.89]]}, {"site": "F", "mean": -1.06, "tensor": [[-1.22, 0.31, -0.2], [0.31, -0.86, 0.12], [-0.2, 0.12, -1.1]]}], "infrared_active_frequencies_cm-1": [102, 127, 238, 312, 353, 580, 593], "permittivity_that_each_adds": null, "other_optical_frequencies_cm-1": [-34, 133, 239, 328, 330, 484, 627], "highest_polar_longitudinal_frequency_cm-1": 653}, "ground_state": {"method": "r²SCAN", "program": "dft", "energy_above_hull_meV_per_atom": 0, "magnetic_order": "none"}, "notes_on_the_results": {"notes": ["The static permittivity is too unsure to count as a result. A vibration at Γ is imaginary, at 34i cm⁻¹, so in r²SCAN the crystal would distort, unless zero-point motion or heat holds it. The ions' response holds only at a minimum. Moving the atoms along the vibration at 34i cm⁻¹ would lower the space group to R-3. As calculated, the static permittivity would be 7.75 in the plane of a and b and 7.46 along c, with a mean of 7.65.", "The lowest optical vibration's kinetic energy is 100% F, and the highest one's 100% F.", "The structure's symmetry forbids piezoelectricity."]}, "run_times": {"this_property": ["r²SCAN DFPT Γ-point phonons, permittivity and Born charges with their ground state (8 atoms, 100 k-points): 41 s on 16 vCPUs (AMD EPYC)."]}}